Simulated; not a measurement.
{"formula": "AgIn", "space_group": "C2/m", "property": "Bader charges", "method": {"name": "r²SCAN, with Bader's analysis of the density", "program": "our DFT code", "known_error": "In our tests on over 100 crystals, our DFT code's and VASP's mean charges of an element differed by 0.01 e in the median, and by about 0.3 e at most, in perchlorates, where our DFT code's match a calculation with all the electrons."}, "notes": ["A Bader charge is not an oxidation state: in a salt it's usually smaller, and in an alloy it also counts how the atoms share the space.", "Our own script averages the atoms' charges, and gives any maximum of the density on a bond between two like atoms of a non-metal or metalloid to those atoms.", "Electrons between the atoms, as in an electride, count as an atom's unless the density has a maximum there."], "values": {"mean_charges_e": {"Ag": -0.24, "In": 0.24}, "mean_basin_volumes_Å3": {"Ag": 20.1, "In": 21.6}}, "structure": {"cell": {"a": 11.882, "b": 3.005, "c": 4.951, "beta": 109.21}, "sites": [["Ag", "4i", 0.146, 0, 0.3188], ["In", "4i", 0.3925, 0, 0.2048]], "relaxed_in": "r²SCAN", "starting_structure": "a calculated one from the Alexandria database"}, "ground_state": {"method": "r²SCAN", "program": "our DFT code", "energy_above_hull_meV_per_atom": 51, "magnetic_order": "none"}, "notes_on_the_results": {"notes": ["The remaining notes are on the crystal's structure and ground state.", "Another structure of this formula, one from Alexandria in space group Pnma, lies 15 meV per atom below the crystal."]}, "run_times": {"this_property": ["Our DFT code, r²SCAN single point with Bader charges (4 atoms, 3,000 k-points): 21 s on 16 vCPUs (Intel Xeon)."]}}